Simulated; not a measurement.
{"material": "CoAl(110) on TaN-ended Ta₂N(10−11) (ε-Fe₂N structure)", "family": "metal films on conducting carbides and nitrides", "design": {"metal": "CoAl(110)", "substrate": "Ta2N(10-11):TaN"}, "interface": "CoAl(110) on TaN-ended Ta₂N(10−11) (ε-Fe₂N structure)", "metal_structure": "caesium chloride", "model": "A clean film on a clean face, at 0 K. It is strained to a common cell with at least six of its atoms to a layer, and never to a smaller one or a multiple of that, even where the two lattices match, so it usually meets the face at many different sites. The work of adhesion is the work to part them, or twice the metal's surface energy if that is less. The contact angle follows from it by the Young–Dupré equation.", "method": "r²SCAN+rVV10 with PAW at 450 eV, in the DFT code. The learned potential PET-MAD searched for the face's reconstruction and the film's placing, and DFT relaxed the lowest that it found, with the ceramic's lower half held and the film's outer layers rigid. There is no dipole correction. Each material's crystal and surface energy, and an insulator's band edges, were calculated once beforehand, and aren't among this design's timed runs.", "check_against_measurements": {"summary": "The work of adhesion was compared with published wetting, mostly read at second hand (Samsonov 1980, Xiao 1996, Nicholas 1998, Frage 2002, and others). Nearly all is of liquid drops, whose works were divided by 0.78, the median ratio of the liquids' measured tensions to the calculated surface energies. Only six pairs on these crystals were scored, too few for a verdict. Changes between Ag, Cu, Co and Ni on TiN were 0.89 J/m² off, against 1.68 for predicting none. The one change of substrate was 2.7 J/m² off, against a single doubtful angle for Co on ZrN, so the least change is supported only for a change of metal. On TiN and TiC, Ag, Cu, Co and Sn came out 0.5 to 1.2 J/m² too high. Pairs that reacted in the laboratory or were disputed were left out, though some are allowed here, such as Co on TiC. The angle was not scored, and the height is unchecked. Those six are all on the rock salt structure. Two that were found later, Cu on Mo₂C and Ag on Ti₂SnC, were missed by 0.1 and 0.2 J/m². The second was calculated to wet fully, so its value is just twice silver's surface energy. The other structures are unchecked, as are films of Sb, Bi and compounds.", "properties": {"work of adhesion": {"bar": "missed, with an error in a change of 1.30 J/m² where at most 0.45 was allowed, on 4 independent changes where 8 were needed", "least_change_taken_as_resolved": "1.5 J/m²"}}}, "known_limit": "The work to part is the strained film's, while the metal's surface energy is the unstrained one. The contact angle, the cap on the work of adhesion and any interface energy therefore mix the two, and may be biased where the strain changes the film's area by over 5%, as it does in this cell. The size of that bias wasn't calculated.", "warnings": ["This face's ending names its highest atoms, or an ionic crystal's highest cation, which needn't make up its whole outer plane.", "The film is perfectly ordered, and none of its elements is let gather at a face. Its contact angle is only formal."], "caution": "Some of these results are doubtful; see the notes after them.", "work_of_adhesion_J_per_m2": 2.81, "work_to_part_J_per_m2": 2.81, "work_to_part_before_sides_relax_J_per_m2": 3.82, "work_to_part_by_PET_MAD_J_per_m2": 2.41, "given_back_as_sides_relax_J_per_m2": {"film": 0.61, "ceramic": 0.4}, "contact_angle_degrees": 87, "metal_surface_energy_J_per_m2": 2.67, "ceramic_surface_energy_mean_of_both_faces_J_per_m2": 3.28, "first_layer_above_highest_ceramic_atom_angstrom": 1.95, "first_layer_to_nearest_ceramic_atom": {"Al–Ta": {"least_angstrom": 2.64, "mean_angstrom": 2.84, "film_atoms": 10, "film_atoms_near_the_least": 8, "near_means_within_angstrom": 0.35}, "Al–N": {"least_angstrom": 2.08, "mean_angstrom": 2.97, "film_atoms": 10, "film_atoms_near_the_least": 1, "near_means_within_angstrom": 0.35}, "Co–Ta": {"least_angstrom": 2.28, "mean_angstrom": 2.7, "film_atoms": 10, "film_atoms_near_the_least": 4, "near_means_within_angstrom": 0.35}, "Co–N": {"least_angstrom": 1.91, "mean_angstrom": 2.83, "film_atoms": 10, "film_atoms_near_the_least": 3, "near_means_within_angstrom": 0.35}}, "in_the_top_angstrom_of_a_cell_of_the_bare_face": "2 N and 2 Ta", "area_angstrom2": 106.4, "film_principal_strains": [0.0113, -0.0633], "angle_as_laid_between_film_shortest_in_plane_bond_and_face_shortest_repeat_degrees": 56.8, "k_mesh": [5, 2, 1], "crystals": ["Ta₂N is indexed in P-31m, with a = 5.279 Å, c = 4.921 Å, as DFT relaxed it. It started from the Materials Project's entry mp-1079438, which PET-MAD relaxed first.", "CoAl is indexed in Pm-3m, with a = 2.818 Å, as DFT relaxed it. It started from the Materials Project's entry mp-284, which PET-MAD relaxed first."], "structure_relaxed_by_PET_MAD": {"cell_angstrom": [[1.931, 4.913, 0.0], [-17.789, 9.826, 0.0], [0.0, 0.0, 28.251]], "elements": ["Ta", "Ta", "Ta", "Ta", "Ta", "Ta", "Ta", "Ta", "Ta", "N", "N", "N", "Ta", "Ta", "Ta", "N", "N", "N", "Ta", "Ta", "Ta", "N", "N", "N", "Ta", "Ta", "Ta", "Ta", "Ta", "Ta", "Ta", "Ta", "Ta", "Ta", "Ta", "Ta", "N", "N", "N", "Ta", "Ta", "Ta", "N", "N", "N", "Ta", "Ta", "Ta", "N", "N", "N", "Ta", "Ta", "Ta", "Ta", "Ta", "Ta", "Ta", "Ta", "Ta", "Ta", "Ta", "Ta", "N", "N", "N", "Ta", "Ta", "Ta", "N", "N", "N", "Ta", "Ta", "Ta", "N", "N", "N", "Ta", "Ta", "Ta", "Al", "Al", "Al", "Al", "Al", "Al", "Al", "Al", "Al", "Al", "Co", "Co", "Co", "Co", "Co", "Co", "Co", "Co", "Co", "Co", "Al", "Al", "Al", "Al", "Al", "Al", "Al", "Al", "Al", "Al", "Co", "Co", "Co", "Co", "Co", "Co", "Co", "Co", "Co", "Co", "Al", "Al", "Al", "Al", "Al", "Al", "Al", "Al", "Al", "Al", "Co", "Co", "Co", "Co", "Co", "Co", "Co", "Co", "Co", "Co", "Al", "Al", "Al", "Al", "Al", "Al", "Al", "Al", "Al", "Al", "Co", "Co", "Co", "Co", "Co", "Co", "Co", "Co", "Co", "Co"], "positions_angstrom": [[-0.209, 1.63, 5.5], [-5.495, 6.543, 5.5], [-10.781, 11.456, 5.5], [-2.83, 2.124, 5.998], [-8.116, 7.037, 5.998], [-13.402, 11.95, 5.998], [-5.138, 3.947, 6.497], [-10.424, 8.86, 6.497], [-15.71, 13.774, 6.497], [-3.08, 4.065, 6.634], [-8.366, 8.978, 6.634], [-15.582, 8.978, 6.634], [-0.985, 4.128, 6.986], [-6.271, 9.041, 6.986], [-13.488, 9.041, 6.986], [0.511, 2.659, 7.172], [-4.775, 7.572, 7.172], [-11.991, 7.572, 7.172], [-3.323, 6.01, 7.468], [-10.539, 6.01, 7.468], [-15.825, 10.923, 7.468], [-1.179, 6.126, 7.834], [-8.396, 6.126, 7.834], [-13.682, 11.039, 7.834], [-0.962, 1.324, 8.128], [-6.248, 6.237, 8.128], [-11.534, 11.15, 8.128], [-3.303, 3.172, 8.697], [-8.588, 8.086, 8.697], [-13.874, 12.999, 8.697], [0.963, 3.393, 9.16], [-4.323, 8.306, 9.16], [-11.539, 8.306, 9.16], [-1.378, 5.267, 9.782], [-8.595, 5.267, 9.782], [-13.881, 10.18, 9.782], [0.76, 5.374, 10.05], [-6.457, 5.374, 10.05], [-11.743, 10.287, 10.05], [-4.31, 5.484, 10.322], [-9.594, 10.409, 10.309], [-16.816, 10.382, 10.33], [-2.83, 3.962, 10.64], [-8.11, 8.884, 10.63], [-15.328, 8.878, 10.653], [-1.374, 2.416, 10.963], [-6.65, 7.341, 10.982], [-11.936, 12.256, 10.983], [0.766, 2.479, 11.19], [-4.52, 7.404, 11.203], [-11.727, 7.436, 11.163], [-4.327, 2.635, 11.426], [-9.602, 7.583, 11.447], [-14.885, 12.463, 11.439], [0.58, 4.443, 11.977], [-6.597, 4.474, 11.965], [-11.886, 9.399, 11.976], [-2.472, 4.733, 12.61], [-7.729, 9.697, 12.578], [-14.958, 9.655, 12.635], [0.559, 1.574, 13.206], [-4.696, 6.527, 13.262], [-9.978, 11.441, 13.179], [-2.563, 6.715, 13.404], [-9.763, 6.695, 13.419], [-15.083, 11.601, 13.395], [-2.386, 1.734, 13.696], [-7.649, 6.7, 13.751], [-12.997, 11.586, 13.812], [1.047, 5.135, 13.913], [-6.151, 5.188, 13.904], [-11.413, 10.094, 13.928], [-4.709, 3.712, 14.352], [-9.915, 8.592, 14.268], [-15.229, 13.48, 14.281], [-2.593, 3.682, 14.414], [-7.839, 8.719, 14.492], [-15.076, 8.704, 14.597], [-0.526, 3.886, 14.674], [-5.81, 8.83, 14.508], [-12.972, 8.758, 14.539], [-14.207, 19.097, 16.774], [-15.117, 16.642, 16.425], [-18.796, 18.138, 16.492], [-22.623, 19.598, 16.806], [-26.452, 21.054, 16.526], [-30.142, 22.449, 16.736], [-17.891, 20.608, 16.588], [-21.654, 21.963, 16.709], [-25.507, 23.581, 16.888], [-29.166, 25.025, 16.758], [-13.773, 14.563, 16.42], [-12.796, 17.098, 16.71], [-16.509, 18.608, 16.965], [-20.23, 20.061, 16.745], [-24.088, 21.516, 16.623], [-27.791, 23.021, 16.677], [-17.488, 16.17, 16.773], [-21.265, 17.642, 16.611], [-23.121, 23.913, 16.548], [-26.879, 25.508, 15.694], [-14.234, 13.437, 18.682], [-13.274, 15.866, 18.674], [-17.024, 17.349, 18.797], [-20.759, 18.834, 18.706], [-24.536, 20.302, 18.664], [-28.28, 21.739, 18.654], [-16.038, 19.856, 18.805], [-19.784, 21.299, 18.722], [-23.571, 22.753, 18.689], [-27.313, 24.257, 18.709], [-15.594, 15.416, 18.731], [-14.656, 17.833, 18.756], [-18.403, 19.334, 18.724], [-22.16, 20.805, 18.778], [-25.944, 22.255, 18.758], [-29.642, 23.727, 18.746], [-19.376, 16.895, 18.721], [-23.146, 18.339, 18.775], [-24.919, 24.733, 18.811], [-28.728, 26.212, 18.804], [-14.174, 19.08, 20.759], [-15.14, 16.624, 20.759], [-18.89, 18.098, 20.759], [-22.641, 19.572, 20.759], [-26.392, 21.046, 20.759], [-30.143, 22.52, 20.759], [-17.925, 20.554, 20.759], [-21.676, 22.028, 20.759], [-25.426, 23.502, 20.759], [-29.177, 24.976, 20.759], [-13.747, 14.659, 20.759], [-12.781, 17.115, 20.759], [-16.532, 18.589, 20.759], [-20.283, 20.063, 20.759], [-24.034, 21.537, 20.759], [-27.784, 23.011, 20.759], [-17.498, 16.132, 20.759], [-21.248, 17.606, 20.759], [-23.068, 23.994, 20.759], [-26.819, 25.468, 20.759], [-14.23, 13.43, 22.751], [-13.264, 15.887, 22.751], [-17.015, 17.361, 22.751], [-20.766, 18.835, 22.751], [-24.516, 20.309, 22.751], [-28.267, 21.783, 22.751], [-16.049, 19.817, 22.751], [-19.8, 21.291, 22.751], [-23.551, 22.765, 22.751], [-27.302, 24.239, 22.751], [-15.622, 15.396, 22.751], [-14.657, 17.852, 22.751], [-18.408, 19.326, 22.751], [-22.158, 20.8, 22.751], [-25.909, 22.274, 22.751], [-29.66, 23.748, 22.751], [-19.373, 16.87, 22.751], [-23.124, 18.344, 22.751], [-24.944, 24.731, 22.751], [-28.695, 26.205, 22.751]]}, "structure_relaxed_by_DFT": {"cell_angstrom": [[1.931, 4.913, 0.0], [-17.789, 9.826, 0.0], [0.0, 0.0, 28.251]], "elements": ["Ta", "Ta", "Ta", "Ta", "Ta", "Ta", "Ta", "Ta", "Ta", "N", "N", "N", "Ta", "Ta", "Ta", "N", "N", "N", "Ta", "Ta", "Ta", "N", "N", "N", "Ta", "Ta", "Ta", "Ta", "Ta", "Ta", "Ta", "Ta", "Ta", "Ta", "Ta", "Ta", "N", "N", "N", "Ta", "Ta", "Ta", "N", "N", "N", "Ta", "Ta", "Ta", "N", "N", "N", "Ta", "Ta", "Ta", "Ta", "Ta", "Ta", "Ta", "Ta", "Ta", "Ta", "Ta", "Ta", "N", "N", "N", "Ta", "Ta", "Ta", "N", "N", "N", "Ta", "Ta", "Ta", "N", "N", "N", "Ta", "Ta", "Ta", "Al", "Al", "Al", "Al", "Al", "Al", "Al", "Al", "Al", "Al", "Co", "Co", "Co", "Co", "Co", "Co", "Co", "Co", "Co", "Co", "Al", "Al", "Al", "Al", "Al", "Al", "Al", "Al", "Al", "Al", "Co", "Co", "Co", "Co", "Co", "Co", "Co", "Co", "Co", "Co", "Al", "Al", "Al", "Al", "Al", "Al", "Al", "Al", "Al", "Al", "Co", "Co", "Co", "Co", "Co", "Co", "Co", "Co", "Co", "Co", "Al", "Al", "Al", "Al", "Al", "Al", "Al", "Al", "Al", "Al", "Co", "Co", "Co", "Co", "Co", "Co", "Co", "Co", "Co", "Co"], "positions_angstrom": [[-0.209, 1.63, 5.5], [-5.495, 6.543, 5.5], [-10.781, 11.456, 5.5], [-2.83, 2.124, 5.998], [-8.116, 7.037, 5.998], [-13.402, 11.95, 5.998], [-5.138, 3.947, 6.497], [-10.424, 8.86, 6.497], [-15.71, 13.774, 6.497], [-3.08, 4.065, 6.634], [-8.366, 8.978, 6.634], [-15.582, 8.978, 6.634], [-0.985, 4.128, 6.986], [-6.271, 9.041, 6.986], [-13.488, 9.041, 6.986], [0.511, 2.659, 7.172], [-4.775, 7.572, 7.172], [-11.991, 7.572, 7.172], [-3.323, 6.01, 7.468], [-10.539, 6.01, 7.468], [-15.825, 10.923, 7.468], [-1.179, 6.126, 7.834], [-8.396, 6.126, 7.834], [-13.682, 11.039, 7.834], [-0.962, 1.324, 8.128], [-6.248, 6.237, 8.128], [-11.534, 11.15, 8.128], [-3.303, 3.172, 8.697], [-8.588, 8.086, 8.697], [-13.874, 12.999, 8.697], [0.963, 3.393, 9.16], [-4.323, 8.306, 9.16], [-11.539, 8.306, 9.16], [-1.378, 5.267, 9.782], [-8.595, 5.267, 9.782], [-13.881, 10.18, 9.782], [0.76, 5.374, 10.05], [-6.457, 5.374, 10.05], [-11.743, 10.287, 10.05], [-4.311, 5.48, 10.307], [-9.596, 10.399, 10.303], [-16.814, 10.372, 10.3], [-2.84, 3.95, 10.611], [-8.121, 8.868, 10.609], [-15.345, 8.85, 10.626], [-1.38, 2.415, 10.948], [-6.654, 7.341, 10.976], [-11.942, 12.251, 10.976], [0.753, 2.463, 11.161], [-4.532, 7.405, 11.18], [-11.74, 7.433, 11.161], [-4.334, 2.621, 11.394], [-9.606, 7.564, 11.419], [-14.894, 12.439, 11.417], [0.557, 4.424, 11.946], [-6.619, 4.468, 11.943], [-11.912, 9.4, 11.966], [-2.484, 4.714, 12.589], [-7.761, 9.678, 12.561], [-14.975, 9.619, 12.599], [0.569, 1.555, 13.167], [-4.699, 6.512, 13.219], [-9.989, 11.428, 13.16], [-2.58, 6.703, 13.36], [-9.79, 6.682, 13.378], [-15.096, 11.558, 13.36], [-2.396, 1.722, 13.631], [-7.674, 6.712, 13.705], [-13.017, 11.593, 13.801], [1.047, 5.127, 13.868], [-6.157, 5.188, 13.862], [-11.417, 10.107, 13.924], [-4.727, 3.685, 14.31], [-9.929, 8.589, 14.204], [-15.264, 13.456, 14.208], [-2.609, 3.662, 14.388], [-7.859, 8.716, 14.489], [-15.102, 8.695, 14.582], [-0.52, 3.854, 14.6], [-5.834, 8.833, 14.437], [-12.994, 8.744, 14.478], [-14.189, 19.104, 16.718], [-15.088, 16.655, 16.345], [-18.782, 18.136, 16.428], [-22.601, 19.582, 16.74], [-26.434, 21.049, 16.455], [-30.114, 22.436, 16.683], [-17.868, 20.6, 16.512], [-21.637, 21.946, 16.622], [-25.492, 23.565, 16.814], [-29.154, 25.025, 16.683], [-13.747, 14.563, 16.332], [-12.765, 17.11, 16.612], [-16.492, 18.616, 16.876], [-20.216, 20.061, 16.666], [-24.071, 21.499, 16.53], [-27.792, 23.01, 16.6], [-17.459, 16.172, 16.682], [-21.243, 17.632, 16.553], [-23.094, 23.895, 16.498], [-26.842, 25.47, 15.681], [-14.224, 13.434, 18.61], [-13.257, 15.876, 18.595], [-17.016, 17.353, 18.708], [-20.753, 18.84, 18.634], [-24.528, 20.3, 18.597], [-28.267, 21.739, 18.584], [-16.028, 19.862, 18.721], [-19.784, 21.294, 18.65], [-23.569, 22.751, 18.62], [-27.303, 24.253, 18.63], [-15.581, 15.422, 18.648], [-14.643, 17.835, 18.676], [-18.393, 19.334, 18.656], [-22.167, 20.806, 18.692], [-25.936, 22.251, 18.67], [-29.64, 23.728, 18.66], [-19.38, 16.898, 18.631], [-23.146, 18.332, 18.681], [-24.912, 24.736, 18.71], [-28.711, 26.208, 18.721], [-14.172, 19.083, 20.687], [-15.137, 16.626, 20.687], [-18.888, 18.1, 20.687], [-22.639, 19.574, 20.687], [-26.39, 21.048, 20.687], [-30.14, 22.522, 20.687], [-17.923, 20.557, 20.687], [-21.674, 22.031, 20.687], [-25.424, 23.505, 20.687], [-29.175, 24.979, 20.687], [-13.745, 14.661, 20.687], [-12.779, 17.118, 20.687], [-16.53, 18.592, 20.687], [-20.281, 20.066, 20.687], [-24.032, 21.539, 20.687], [-27.782, 23.013, 20.687], [-17.496, 16.135, 20.687], [-21.246, 17.609, 20.687], [-23.066, 23.996, 20.687], [-26.817, 25.47, 20.687], [-14.227, 13.433, 22.679], [-13.262, 15.889, 22.679], [-17.013, 17.363, 22.679], [-20.764, 18.837, 22.679], [-24.514, 20.311, 22.679], [-28.265, 21.785, 22.679], [-16.047, 19.82, 22.679], [-19.798, 21.294, 22.679], [-23.549, 22.768, 22.679], [-27.3, 24.242, 22.679], [-15.62, 15.398, 22.679], [-14.655, 17.855, 22.679], [-18.406, 19.328, 22.679], [-22.156, 20.802, 22.679], [-25.907, 22.276, 22.679], [-29.658, 23.75, 22.679], [-19.371, 16.872, 22.679], [-23.122, 18.346, 22.679], [-24.942, 24.733, 22.679], [-28.692, 26.207, 22.679]]}, "notes_on_the_results": {"warnings": ["The first layer has been pulled out of shape. For 1 of its 10 Co, the nearest atom of the film's other layers is 3.17 Å away, against 2.39 Å as it was laid. Parting the film just behind that layer wasn't calculated."]}, "run_times": ["search of a film's placings with PET-MAD (161 atoms): 119 s on 16 vCPUs (AMD EPYC).", "r²SCAN+rVV10 relaxation of a slab, 5 runs (80 to 161 atoms): 101 to 914 s each on 16 vCPUs (AMD EPYC, Intel Xeon)."]}